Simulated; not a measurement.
{"formula": "Zr3IrC", "space_group": "Cmcm", "property": "orbital make-up of the electronic states", "method": {"name": "r²SCAN, with Löwdin's projections of the states", "program": "our DFT code", "known_error": "In our tests on 61 crystals, our DFT code and VASP agreed within 0.05 eV on a centre and 1 point on a share nine times in ten, but another choice of orbitals often changes a share by 10 to 60% of itself, and typically moves a centre by 0.1 eV, or by 0.3 for an early metal's d and 0.7 for a metal's p."}, "notes": ["Our DFT code projects the states on free atoms' orbitals, made orthogonal by Löwdin's method, and our own script averages over energy, so counts and shares are approximate.", "A shell's centre is the mean energy of the middle 80% of its filled states, over all its element's atoms, and its marks are the means around their 10% and 90% points. Its count includes its share of the bonds, so a formally empty shell has one too.", "Energies are from the Fermi level, and states are counted down to −12 eV, or −17 for Zr 4d and C 2p. A shell may have gaps between its marks, so its centre is a mean and needn't be a level. Weight in a distant band can pull a mark far out, and the centre too.", "Densities of states are of both spins, and are converged to about 5%, except beside narrow peaks and in dips. Those at the Fermi level are averaged over about 0.1 eV, so beside a steep edge they take in its tail.", "The rest of the states lies in shells that aren't named, such as most elements' outer s, or in no orbital, as between the atoms. Most metals' empty p shells aren't projected on, so their neighbours' counts and shares take in part of that weight.", "These states are calculated without spin–orbit coupling, which would split Ir 5d."], "structure": {"cell": {"a": 3.351, "b": 11.662, "c": 8.922}, "sites": [["Zr", "4c", 0, 0.061, 0.25], ["Zr", "8f", 0, 0.3697, 0.0603], ["Ir", "4c", 0, 0.7464, 0.25], ["C", "4a", 0, 0, 0]], "relaxed_in": "r²SCAN", "starting_structure": "a calculated one, made by putting other elements into a structure from the Materials Project or the Crystallography Open Database and relaxing it with the learned potential PET-OMat"}, "values": {"filled_shells": {"Zr 4d": {"electrons_per_atom": 2.9, "centre_eV": -2.3, "lower_mark_eV": -5.4, "upper_mark_eV": -0.3}, "Ir 5d": {"electrons_per_atom": 7.9, "centre_eV": -3.04, "lower_mark_eV": -4.0, "upper_mark_eV": -1.7}, "C 2p": {"electrons_per_atom": 3.3, "centre_eV": -2.88, "lower_mark_eV": -4.4, "upper_mark_eV": -1.5}}, "states_at_the_fermi_level_per_eV_per_atom": 0.77, "mean_states_per_eV_per_atom_in_ranges_from_the_fermi_level": {"−1.5 to 0 eV": 0.69, "−0.3 to 0 eV": 0.87, "0 to 0.3 eV": 0.59, "0 to 1.5 eV": 0.57}, "shares_at_the_fermi_level_percent": {"Zr 4d": 69, "Ir 5d": 12, "C 2p": 4, "the rest": 16}, "states_at_the_fermi_level_per_eV_per_atom_of_its_element": {"Zr 4d": 0.88, "Ir 5d": 0.45, "C 2p": 0.15}}, "ground_state": {"method": "r²SCAN", "program": "our DFT code", "energy_above_hull_meV_per_atom": 39, "magnetic_order": "none"}, "notes_on_the_results": {"notes": ["Within 1.5 eV of the Fermi level the density of states, per eV and atom and averaged over about 0.1 eV, is highest (0.96) at −0.45 eV. It stays above half of that from −0.68 to +0.28 eV. Within 1.5 eV of the Fermi level it is lowest (0.28) at the lower end of that range."]}, "run_times": {"this_property": ["Our DFT code, r²SCAN single point with density of states (10 atoms, 484 k-points, 3,200-point k-mesh for the density of states): 38 s on 16 vCPUs (AMD EPYC)."]}}